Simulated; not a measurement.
{"material": "Pd₂Al₃ with Zn on 4 of 8 Pd sites", "family": "alloyed compounds of solder joints and wire bonds", "design": {"compound": "Pd2Al3", "pad_additive": "Zn", "pad_percent": 50, "solder_additive": "none", "solder_percent": 40}, "formula": "PdZnAl3", "started_from": "a structure of the plain compound from a list of calculated crystals, which a learned potential may have relaxed", "space_group_of_that_start": "P-3m1", "method": "r²SCAN, at 0 K, with the cell and atoms relaxed and without spin–orbit coupling", "check_against_measurements": {"summary": "For plain compounds the change of volume passed its check against diffraction, where differences between two missed by 1.6 percentage points (root mean square, 106 crystals), or 2.1 for those of Fe and Co (19). So did an additive's effect on it in alloys without Fe or Co, missing by 0.8 in 10 series. The heat was compared with calorimetry on 52 crystals, and on 11 additions, whose effects it missed by 3.7 kJ for each mole of atoms, against a bar of 2.5, and the energy above rivals is unchecked.", "properties": {"change of volume": {"bar": "missed, with an error in an additive's effect of 1.01 percentage points in alloys with Fe or Co, the only ones that missed, against a bar of 1 and 1.7 for predicting no change", "least_change_taken_as_resolved": "2.2 percentage points"}, "heat of reaction": {"bar": "missed, with an error in a change of 11 kJ for each mole of atoms, against a bar of 8 and 27 for predicting no change", "least_change_taken_as_resolved": "11.1 kJ/mol of atoms"}}}, "warnings": "The compound is in the lowest of the ordered structures that were tried, which isn't always the one that is known, and it may form only when hot or under pressure. Most measured compounds of Cu, Ni, Fe and Co give out more heat than is calculated, so a positive heat needn't mean that one doesn't form. The rivals are the elements and a list of binary compounds, calculated in the same way, with no solid solutions or ternary compounds. Phonons aren't tested.", "volume_change_on_forming_from_the_solid_elements_percent": 5.78, "heat_of_formation_kJ_per_mole_of_atoms": -34.9, "energy_above_its_rivals_kJ_per_mole_of_atoms": 4.31, "rivals_lowest_mixture_by_shares_of_the_atoms": {"Zn": 0.2, "Al": 0.075, "Pd8Al21": 0.725}, "largest_move_of_an_atom_on_relaxing_angstrom": 0.32, "largest_strain_of_the_cells_shape_percent": 9.7, "passes_the_test_of_stability": true, "test_of_stability": "On relaxing, no atom moves by over 0.6 Å and the cell's shape strains by at most 12%. The crystal also lies at most 5 kJ for each mole of atoms above its rivals, or, if the compound without additives already lies above its own rivals, at most 5 kJ more than that.", "volume_cubic_angstrom_per_atom": 16.309, "density_g_per_cm3": 5.147, "structure_before_relaxing": {"cell_angstrom": [[5.2112, 0.0, 0.0], [0.0, 4.2514, 0.0], [0.0, 0.0, 7.3636]], "symbols": ["Al", "Al", "Al", "Pd", "Zn", "Al", "Al", "Al", "Zn", "Pd"], "fractional_positions": [[0.0, 0.0, 0.0], [0.64593, 0.0, 0.33333], [0.35407, 0.5, 0.16667], [0.15777, 0.0, 0.33333], [0.84223, 0.5, 0.16667], [0.0, 0.5, 0.5], [0.64593, 0.5, 0.83333], [0.35407, 0.0, 0.66667], [0.15777, 0.5, 0.83333], [0.84223, 0.0, 0.66667]]}, "structure_after_relaxing": {"cell_angstrom": [[5.2244, 0.0, -0.4843], [-0.0, 4.1248, -0.0], [-0.4528, -0.0, 7.6102]], "symbols": ["Al", "Al", "Al", "Pd", "Zn", "Al", "Al", "Al", "Zn", "Pd"], "fractional_positions": [[0.0, 0.0, 0.0], [0.61501, 0.0, 0.34759], [0.30397, 0.5, 0.18332], [0.11675, 0.0, 0.33072], [0.78084, 0.5, 0.16218], [0.0, 0.5, 0.5], [0.69603, 0.5, 0.81668], [0.38499, 0.0, 0.65241], [0.21916, 0.5, 0.83782], [0.88325, 0.0, 0.66928]]}, "additives_sites": "One ordered arrangement, the lowest that the learned potential PET-MAD found on relaxing candidates. It also gave the starting volume.", "unused_percentage": "Where the design's additive is \"none\", nothing is added, and the percentage beside it has no effect.", "run_times": ["search of arrangements with the learned potential PET-MAD (20 atoms): 50 s on 16 vCPUs (Intel Xeon).", "r²SCAN relaxation of the cell, 2 runs (10 atoms): 101 to 124 s each on 16 vCPUs (AMD EPYC).", "r²SCAN bands in the DFT code (10 atoms): 20 s on 16 vCPUs (Intel Xeon)."]}